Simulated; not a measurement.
{"formula": "Cs2AgSbCl6", "space_group": "Fm-3m", "property": "relaxed structure and ground state", "method": {"name": "optB88-vdW", "program": "VASP 6.6.1", "in_general": "The crystal is relaxed with density functional theory in VASP, a plane-wave PAW code, using optB88-vdW, a nonlocal van der Waals functional, with spin. DFT starts from a learned potential's guess (PET-MAD or PET-OMat) where that lies near the starting structure, and from the starting structure too where the guess goes far. A few collinear magnetic orders are tried wherever a moment survives, and the relaxation keeps the starting symmetry unless such an order lowers it. All this is at 0 K, for perfectly ordered crystals, without zero-point energy, spin–orbit coupling or a Hubbard U. VASP gives the energies, forces and stresses, and our own optimiser moves the atoms and the cell, with the stress corrected for the finite cutoff."}, "structure": {"cell": {"a": 10.697}, "sites": [["Cs", "8c", 0.25, 0.25, 0.25], ["Ag", "4a", 0, 0, 0], ["Sb", "4b", 0.5, 0.5, 0.5], ["Cl", "24e", 0.2511, 0, 0]], "relaxed_in": "optB88-vdW", "starting_structure": "a measured one from the Crystallography Open Database", "before_relaxation": {"space_group": "Fm-3m", "cell": {"a": 10.664}, "sites": [["Cs", "8c", 0.25, 0.25, 0.25], ["Ag", "4a", 0, 0, 0], ["Sb", "4b", 0.5, 0.5, 0.5], ["Cl", "24e", 0.2537, 0, 0]]}}, "values": {"volume_Å3_per_atom": 30.6, "density_g_per_cm3": 3.84, "formation_energy_eV_per_atom": -1.537, "band_gap_eV": 1.32, "least_direct_gap_eV": 2.36, "magnetic_order": "none"}, "measured": ["Measured at 213 K: a = 10.664 Å (Tran et al., Materials Horizons, 2017; COD 1546185). The relaxed volume is 0.9% larger. In the measured cell, the relaxed fractional coordinates put every atom within 0.03 Å of its measured place."], "notes_on_the_results": {"notes": ["Relaxed Cs₂AgSbCl₆: space group Fm-3m, 10 atoms in the primitive cell, 30.60 Å³ per atom, 3.84 g/cm³", "Neighbours: Cs has 12 Cl at 3.78 Å [CsCl₁₂ cuboctahedron]. Ag has 6 Cl at 2.69 Å [AgCl₆ octahedron]. Sb has 6 Cl at 2.66 Å [SbCl₆ octahedron]. Cl has 1 Sb at 2.66 Å, 1 Ag at 2.69 Å (Sb–Cl–Ag 180°) and 4 Cs at 3.78 Å.", "Formation energy: −1.537 eV per atom, from bcc Cs (space group Im-3m), fcc Ag (space group Fm-3m), rhombohedral Sb (space group R-3m) and Cl₂ molecules.", "Magnetism: no moments survive from a start with parallel spins.", "Band gap (optB88-vdW): 1.32 eV, indirect, from X to L. The least direct gap is 2.36 eV, at a point near k = (0.78, 0.44, 0.22). Here k is in the reciprocal axes of the conventional cell."]}, "run_times": {"this_calculation": ["VASP, optB88-vdW single point, 2 runs (10 atoms): 39 s (16 k-points, spin-polarised, light settings) and 65 s (4×4×4 k-mesh) on 16 vCPUs (AMD EPYC).", "The learned potential PET-OMat, finite-difference Hessian to precondition DFT's relaxation (10 atoms): 8 s on 4 vCPUs (Intel Xeon).", "VASP, optB88-vdW relaxation (10 atoms, 16 k-points, 3 steps): 1.9 min on 16 vCPUs (AMD EPYC).", "VASP, optB88-vdW single point with band energies (10 atoms, 3×3×3 k-mesh, bands at 34 k-points): 1.9 min on 16 vCPUs (AMD EPYC).", "Together these used 89 vCPU-minutes."]}}